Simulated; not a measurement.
{"film": "amorphous In–Ga–Zn oxide (In:Ga:Zn = 1:4:1)", "defect": "one added H", "method": "Plane-wave PAW DFT in VASP 6.6.1, with the potentials In_d, Ga_d_GW, Zn, O and H, at 450 eV, in a periodic amorphous cell of about 72 metal atoms, made self-consistent at the one k-point (¼, ¼, ¼). Each run begins with a rough one in PBEsol, which in a charged cell gives a BRMIX warning, as it starts from neutral atoms. Every run is a single point at a structure that r²SCAN relaxed in our DFT code, in a cell that a learned potential had quenched. A defect's structure is a minimum from a search about one site. It needn't be the lowest there, nor its charge the stable one. The cell has one defect for about 100 O, and a uniform background cancels any charge. Its O are matched to the perfect film's by the least movement, which also names any vacant site, and a distance from the defect is from the nearest of that site and its H. The O K edge is the absorption of X-rays by one O's 1s electron, in the dipole approximation, as the mean of three polarisations. The cell is made self-consistent, without spin, with a whole 1s electron or half of one taken from that O and from the cell, in the meta-GGA r²SCAN or LAK. With that density held, the empty levels are found at four special k-points. A line's energy is its level, plus the cost in total energy of the whole hole in the same functional, plus one constant for each method, which puts crystalline ZnO's highest peak at 537.6 eV, the median of seven published spectra, which span 1.1 eV. Lines are Gaussians, 1 eV wide at half height, and there are no vibrations or excitations of a second electron. Everything is for 528 to 548 eV. The edge is where the cross-section first reaches 0.25 Mb, the mean energy is weighted by it, and a peak is a maximum that stands out by 3% of the highest. An initial-state shift is the depth of r²SCAN's 1s level with no hole, less the mean in the perfect cell. For that, the levels of the half of the atoms that lie furthest from the defect are aligned with the perfect cell's. The O is the hydroxyl's, or at a vacancy the one within 4 Å whose level the vacancy changes most, up or down. It's compared with the O at the same site of the perfect film. A film's spectrum would be the mean over all its O. The initial-state shifts aren't corrected for the charged defect's periodic images or background. In, Ga and Zn count as bonded to O within 2.65, 2.35 and 2.5 Å, and to H within 2.45, 2.2 and 2.25, and H to O within 1.3.", "film's_making": "The film is modelled by 8 cubic, periodic and stoichiometric cells of 174 atoms, with no surface and no hydrogen of their own. A learned potential cooled each from a melt, at 10 K/ps from 1,900 to 700 K, at no pressure. r²SCAN relaxed the cells to zero pressure, though a cube keeps a shear stress of about 1 GPa, and aged them: it put a vacancy (neutral, and +2) or a proton at each O, or a hydride beside each metal atom, relaxed, undid that and relaxed again, and kept any form that was over 0.04 eV lower with no O–O or metal–metal bond. A wider search can still find lower ones. A sputtered or ALD film isn't made so, and its structure may differ.", "known_errors": "At three sites in r²SCAN with a whole hole, a 3×3×3 mesh in place of the four k-points changed the cross-section by 1% on average, and moved the edge and peaks by at most 0.1 eV, though a faint peak can come or go. No larger cell was tried, and no second code has repeated a spectrum.", "lab_check": "Six measured peaks of crystalline β-Ga₂O₃, In₂O₃ and Mg(OH)₂ were compared with our nearest ones. On the scale that we had fixed beforehand, from the highest peaks of ZnO and MgO, r²SCAN's with a whole hole were 1.0 eV off on average, or 30% of the peaks' spacing, which misses our bar of 15%. That matched different peaks of MgO, so after seeing the spectra we set the scale here on ZnO alone. On it the miss is 0.5 eV (15%) with a whole hole in either functional, which is no fresh test. Half a hole does as well on the oxides, but gives no separate first peak in the hydroxide. The heights weren't checked, and we found no measured spectrum of a film like these or of a defect.", "series": "O K edges: added H atoms in amorphous In–Ga–Zn oxide (In:Ga:Zn = 1:4:1)", "cell": {"name": "cell 7, site 170", "atoms_with_no_defect": "In12 Ga48 Zn12 O102", "side_Å": 12.89, "film's_density_g/cm³": 5.53}, "charge": "+1", "hydrogen_is": "a hydroxyl", "atoms_within_4_Å_of_the_defect_or_described_below,_by_their_numbers_in_this_cell,_xyz_in_Å": "H 174: 0.00 0.00 0.00; O 158: 0.06 -0.92 0.29; Ga 45: -0.85 -1.02 1.93; O 169: -0.43 2.19 0.95; O 170: -1.50 -0.14 -1.99; O 125: 2.18 1.51 0.28; In 7: 1.20 -2.33 -1.05; Ga 27: -0.02 0.22 -3.03; Zn 67: -1.94 -1.99 -1.47; O 160: -2.66 -0.65 1.68; Ga 39: 3.10 0.02 0.89; O 115: 1.36 -1.01 -2.76; O 111: 2.92 -1.64 -0.01; O 72: -0.36 0.01 3.34; Ga 46: 2.23 2.05 -1.52; O 87: 0.87 1.83 -2.77; Ga 58: 1.27 2.96 1.30; O 116: -3.05 1.71 -0.09; Ga 22: -2.94 0.99 -1.75; Zn 60: -1.74 3.17 -0.05; In 9: -0.99 1.93 2.91; O 134: -0.28 -2.76 2.44; O 103: -0.50 -3.16 -1.97; O 98: 2.65 -0.31 2.65; O 108: -2.67 -2.96 0.02", "about_this_form": ["The film doesn't go back once this defect is undone, so its changes include a lasting rearrangement."], "O": "atom 158", "is": "a hydroxyl's O", "neighbours_(and_how_many_O_each_metal_has)": "Ga at 1.87 Å (4 O), In at 2.25 Å (6 O); H at 0.971 Å", "from_the_defect_Å": 0.97, "in_the_perfect_film": "Ga at 1.80 Å (4 O), In at 2.07 Å (6 O), Zn at 2.09 Å (5 O)", "moved_from_there_Å": 0.67, "initial-state_shift_in_r²SCAN_eV": 0.7, "of_which_the_change_from_the_perfect_film_eV": 1.47, "absorption_in_the_perfect_film": {"cross-section_in_Mb_at_every_0.5_eV_from_528_eV": {"r²SCAN, whole hole": "0.00 0.00 0.00 0.00 0.00 0.02 0.06 0.15 0.35 0.62 0.86 0.93 0.85 0.71 0.67 0.78 0.88 0.85 0.82 0.78 0.67 0.56 0.53 0.56 0.56 0.53 0.47 0.41 0.39 0.39 0.39 0.38 0.40 0.44 0.45 0.44 0.44 0.45 0.44 0.40 0.36", "r²SCAN, half a hole": "0.00 0.00 0.00 0.00 0.01 0.03 0.08 0.17 0.30 0.49 0.69 0.85 0.84 0.73 0.79 0.96 0.95 0.91 0.99 0.99 0.87 0.73 0.69 0.73 0.74 0.69 0.59 0.53 0.49 0.48 0.47 0.49 0.50 0.51 0.51 0.50 0.50 0.52 0.51 0.48 0.44", "LAK, whole hole": "0.00 0.00 0.00 0.00 0.00 0.02 0.07 0.18 0.38 0.65 0.86 0.91 0.83 0.69 0.67 0.80 0.88 0.82 0.77 0.72 0.61 0.53 0.51 0.55 0.55 0.50 0.44 0.39 0.38 0.38 0.38 0.37 0.39 0.44 0.45 0.44 0.44 0.45 0.42 0.37 0.34"}, "peaks_in_eV_(and_Mb)": {"r²SCAN, whole hole": "533.4 (0.93), 536.1 (0.88), 539.7 (0.57), 545.1 (0.45)", "r²SCAN, half a hole": "533.7 (0.87), 535.7 (0.98), 537.2 (1.01), 539.9 (0.75), 546.5 (0.52)", "LAK, whole hole": "533.4 (0.92), 535.9 (0.88), 539.7 (0.56), 545.0 (0.45)"}, "edge_eV": {"r²SCAN, whole hole": 531.78, "r²SCAN, half a hole": 531.83, "LAK, whole hole": 531.71}, "mean_energy_eV": {"r²SCAN, whole hole": 538.71, "r²SCAN, half a hole": 539.04, "LAK, whole hole": 538.66}}, "absorption_with_the_defect": {"cross-section_in_Mb_at_every_0.5_eV_from_528_eV": {"r²SCAN, whole hole": "0.00 0.00 0.00 0.00 0.00 0.00 0.00 0.00 0.00 0.01 0.04 0.11 0.26 0.56 0.99 1.39 1.56 1.33 1.08 1.08 1.03 0.94 0.98 1.01 0.84 0.62 0.48 0.38 0.34 0.34 0.32 0.29 0.24 0.21 0.22 0.29 0.34 0.37 0.39 0.43 0.46", "r²SCAN, half a hole": "0.00 0.00 0.00 0.00 0.00 0.00 0.00 0.00 0.00 0.01 0.04 0.09 0.18 0.35 0.52 0.68 0.85 0.97 1.08 1.25 1.19 1.14 1.39 1.53 1.32 1.06 0.79 0.60 0.56 0.50 0.43 0.36 0.28 0.26 0.30 0.35 0.37 0.38 0.43 0.50 0.51", "LAK, whole hole": "0.00 0.00 0.00 0.00 0.00 0.00 0.00 0.00 0.00 0.01 0.05 0.12 0.26 0.54 1.03 1.51 1.62 1.29 1.00 1.02 1.01 0.90 0.89 0.93 0.83 0.62 0.49 0.39 0.33 0.33 0.31 0.28 0.25 0.21 0.21 0.27 0.33 0.37 0.38 0.41 0.43"}, "peaks_in_eV_(and_Mb)": {"r²SCAN, whole hole": "535.9 (1.57), 539.3 (1.01)", "r²SCAN, half a hole": "537.6 (1.26), 539.4 (1.54)", "LAK, whole hole": "535.8 (1.64), 537.7 (1.04)"}, "edge_eV": {"r²SCAN, whole hole": 533.98, "r²SCAN, half a hole": 534.23, "LAK, whole hole": 533.99}, "mean_energy_eV": {"r²SCAN, whole hole": 539.1, "r²SCAN, half a hole": 539.87, "LAK, whole hole": 539.05}}, "change_from_the_perfect_film_eV": {"edge": {"r²SCAN, whole hole": 2.2, "r²SCAN, half a hole": 2.4, "LAK, whole hole": 2.28}, "mean energy": {"r²SCAN, whole hole": 0.39, "r²SCAN, half a hole": 0.83, "LAK, whole hole": 0.39}}, "run_times": ["r²SCAN ground state, with core levels and field gradients, in VASP, 2 runs (174 to 175 atoms): 881 to 949 s each on 16 vCPUs (AMD EPYC).", "r²SCAN single point with a core hole, and its absorption at that density, in VASP, 2 runs (174 to 175 atoms): 2,392 to 4,025 s each on 16 vCPUs (AMD EPYC).", "r²SCAN single point with half a core hole, and its absorption at that density, in VASP, 2 runs (174 to 175 atoms): 1,950 to 3,508 s each on 16 vCPUs (AMD EPYC, Intel Xeon).", "LAK single point with a core hole, and its absorption at that density, in VASP, 2 runs (174 to 175 atoms): 1,857 to 2,578 s each on 16 vCPUs (Intel Xeon).", "LAK ground state, with core levels and field gradients, in VASP, 2 runs (174 to 175 atoms): 673 to 1,152 s each on 16 vCPUs (AMD EPYC)."]}